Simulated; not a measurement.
{"formula": "VS3", "space_group": "P2_1/m", "property": "dielectric response", "method": {"name": "r²SCAN+rVV10 finite displacements for the vibrations and the Born charges, by forces and Berry phases, and PBEsol+U (U = 2.4 eV on V) perturbation theory for the electronic permittivity, at 0 K, in its magnetic order and averaged over that order's domains", "program": "dft", "known_error": "In our tests on magnetic insulators, nearly all with a U, PBEsol's electronic permittivity on its own structures was typically 17% above the measured one (17 crystals, whose mean errors ran from 5 to 40%), and in CrN, where it stood in as it does here, both permittivities were about 35% above those of one measured film, but no tested crystal was made of layers or chains."}, "notes": ["The indices and the reflectance, at normal incidence, hold well below the gap and above the vibrations, and the polarisability is by Clausius and Mossotti's relation. A single permittivity is a mean over directions, and the single index and the reflectance follow from the mean electronic permittivity. The principal indices are listed lowest first, and the birefringence is their spread.", "Tensors have x along a and y in the plane of a and b, and a Born tensor is that of the atom at its site's listed position, with a row for each direction of the field. An element's sites are numbered in the structure's order.", "The listed frequencies are harmonic, at Γ and transverse, with each degenerate set given once. Stability away from Γ wasn't calculated.", "The remaining notes are on the crystal's structure and ground state.", "Without a U, the gap in r²SCAN+rVV10 of a compound with moments on an open d shell can be several times too narrow.", "r²SCAN+rVV10 can choose the wrong magnetic order, or give one to a crystal that really has none."], "caution": "Some of these results are doubtful; see the notes after them.", "structure": {"cell": {"a": 4.859, "b": 3.341, "c": 8.851, "beta": 97.57}, "sites": [["V", "2e", 0.2143, 0.25, 0.3495], ["S", "2e", 0.0349, 0.25, 0.8182], ["S", "2e", 0.6263, 0.25, 0.8242], ["S", "2e", 0.7382, 0.25, 0.4535]], "relaxed_in": "r²SCAN+rVV10", "starting_structure": "a calculated one from the Alexandria database"}, "values": {"static_permittivity": 12.3, "electronic_permittivity": 11.6, "ionic_permittivity": 0.7, "refractive_index": 3.41, "principal_refractive_indices": [2.707, 3.676, 3.75], "birefringence": 1.042, "reflectance_below_the_gap": 0.299, "electronic_polarisability_Å3_per_formula_unit": 13.3, "static_permittivity_tensor": [[15.2, 0, -0.06], [0, 14.3, 0], [-0.06, 0, 7.5]], "electronic_permittivity_tensor": [[14.1, 0, -0.07], [0, 13.5, 0], [-0.07, 0, 7.33]], "born_charges_e": [{"site": "V", "mean": 1.35, "tensor": [[1.38, 0, 0.04], [0, 2.0, 0], [0.01, 0, 0.66]]}, {"site": "S1", "mean": -0.25, "tensor": [[-0.09, 0, -0.16], [0, -0.66, 0], [-0.92, 0, -0.02]]}, {"site": "S2", "mean": -0.28, "tensor": [[0.14, 0, 0.14], [0, -0.81, 0], [0.93, 0, -0.17]]}, {"site": "S3", "mean": -0.81, "tensor": [[-1.43, 0, -0.02], [0, -0.53, 0], [-0.03, 0, -0.48]]}], "infrared_active_frequencies_cm-1": [100, 150, 210, 231, 298, 340, 374, 403, 597], "permittivity_that_each_adds": [0.06, 0.01, 0.18, 0.1, 0.0, 0.13, 0.16, 0.01, 0.04], "other_optical_frequencies_cm-1": [80, 123, 125, 151, 179, 261, 304, 317, 320, 347, 383, 603], "highest_polar_longitudinal_frequency_cm-1": 601}, "ground_state": {"method": "r²SCAN+rVV10", "program": "dft", "energy_above_hull_meV_per_atom": 23, "magnetic_order": "antiferromagnetic"}, "notes_on_the_results": {"notes": ["Perturbation theory here doesn't take r²SCAN with spin, so the electronic permittivity is PBEsol+U's, on the same structure. HSE06 gave no electronic permittivity. The response to a field didn't converge with the k-points of our usual mesh, and no finer one was run. So PBEsol stood in for HSE06, with a U of 2.4 eV on V. In our tests PBEsol+U's value was 8 to 34% above HSE06's in seven magnets, and 81% in one with a narrow gap, so it doesn't compare well with another crystal's in HSE06.", "Light that passes straight through the layers has indices of 3.676 and 3.749, which differ by 0.074.", "For a field straight across the layers the static permittivity is 7.50. Of the 0.70 that the ions add to the mean permittivity, 0.18 comes from the vibration at 210 cm⁻¹ (kinetic energy 100% S), 0.16 from that at 374 cm⁻¹ (56% V and 44% S) and 0.13 from that at 340 cm⁻¹ (58% V and 42% S). The polar vibrations' mean frequency, weighted by what each adds and taken over inverse squares, is 216 cm⁻¹.", "The lowest optical vibration's kinetic energy is 93% S, and the highest one's 99% S.", "With so narrow a gap the electronic permittivity can be far off.", "The structure's symmetry forbids piezoelectricity.", "For comparison, the crystal was relaxed again and calculated wholly in PBEsol, with a U of 2.4 eV on V, without dispersion forces. Its volume there is 0.2% smaller. Its gap on the k-mesh is then 0.65 eV. That gives a mean electronic permittivity of 11.56 and a static one of 12.2, with the lowest vibration at 60 cm⁻¹. That relaxation, and any run in PBEsol with phonons or Berry phases, count in this record's times, but not in its values.", "A separate calculation in HSE06, on the structure that is given, and free to go on to a finer k-mesh, gave a mean electronic permittivity of 9.45.", "The remaining notes are on the crystal's structure and ground state.", "Learned potentials relaxed some other structures of this formula and put them higher, and DFT didn't calculate them, so one may still be lower."]}, "run_times": {"this_property": ["r²SCAN+rVV10 finite-difference Γ-point phonons with their ground state (16 atoms, 168 k-points, spin-polarised): 41 min on 16 vCPUs (AMD EPYC).", "r²SCAN+rVV10 single point with Berry-phase polarisation, 25 runs (16 atoms, 245 k-points, spin-polarised): 2.8 to 6.1 min each on 16 vCPUs, summing to 1.7 h.", "HSE06 single point (16 atoms, 32 k-points, spin-polarised): 45 s on 16 vCPUs (AMD EPYC).", "HSE06 DFPT permittivity and Born charges with their ground state (16 atoms, 32 k-points, spin-polarised): 41 min on 32 vCPUs (AMD EPYC).", "PBEsol+U single point, 6 runs (16 atoms, spin-polarised): from 8 s (24 k-points, light settings) to 12 s (32 k-points) on 4 vCPUs (AMD EPYC), summing to 57 s.", "PBEsol+U single point, 2 runs (16 atoms, spin-polarised): 12 s (192 k-points) and 16 s (168 k-points) on 16 vCPUs (AMD EPYC).", "PBEsol+U search for the lowest filling of the orbitals, 3 runs (16 atoms, 12 k-points, spin-polarised, light settings): 4 to 6 s each on 4 vCPUs (AMD EPYC), summing to 15 s.", "PBEsol+U single point with band energies, 6 runs (16 atoms, 168 k-points, spin-polarised): from 17 s (bands at 60 k-points) to 31 s (bands at 261 k-points) on 16 vCPUs (AMD EPYC), summing to 2.4 min.", "PBEsol+U DFPT permittivity and Born charges with their ground state (16 atoms, 90 k-points, 576-point k-mesh for the field's response in a reduced basis, spin-polarised): 6.5 min on 32 vCPUs (AMD EPYC).", "PBEsol+U relaxation, 2 runs (16 atoms, spin-polarised): 19 s (168 k-points, 2 steps) and 25 s (75 k-points, 9 steps) on 16 vCPUs (AMD EPYC).", "PBEsol+U DFPT Γ-point phonons, permittivity and Born charges with their ground state (16 atoms, 90 k-points, spin-polarised): 49 min on 16 vCPUs (AMD EPYC).", "Together these used 77 vCPU-hours."]}}